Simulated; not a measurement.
{"formula": "Ag6Ga8Sn", "space_group": "R-3", "property": "Mössbauer parameters", "of": {"nucleus": "119Sn"}, "method": {"name": "r²SCAN", "program": "dft", "known_error": "In our tests its isomer shifts missed 27 measured ones by 0.12 mm/s on average, and its splittings were typically a quarter off, and too large for tin(II)."}, "notes": ["The parameters are for atoms at rest. Velocities are for the γ ray of 23.87 keV. The splitting has the sign of eQVzz, for the excited level's tabulated quadrupole moment Q of −132 mb (Stone, IAEA, INDC(NDS)-0833, 2021).", "The isomer shift is against CaSnO₃ or SnO₂, from the density at the nucleus by a straight line that is fitted to the measured shifts of 27 sites. How well it ranks similar crystals hasn't been tested.", "Spin–orbit coupling is left out, which can move the gradients at and beside Sn. In our tests it moved some heavy elements' by next to nothing, and Bi's in Bi₂Se₃ by over half.", "The remaining notes are on the crystal's structure and ground state.", "r²SCAN puts grey tin, the reference for Sn, about 0.1 eV per atom too far below white tin, the metal (against the real difference in Mehl et al., arXiv:2010.07168). So a metal's formation energy can be about 0.1 eV too high for each Sn atom, as our fit to measured intermetallics also finds, with a wide scatter. That changes its energy above the hull only where elemental Sn is a competing phase."], "structure": {"cell": {"a": 7.813, "c": 15.639}, "sites": [["Ag", "18f", 0.0416, 0.2335, 0.6446], ["Ga", "6c", 0, 0, 0.2133], ["Ga", "18f", 0.0049, 0.6759, 0.5245], ["Sn", "3a", 0, 0, 0]], "relaxed_in": "r²SCAN", "starting_structure": "a calculated one from the Alexandria database"}, "values": {"sites": {"Sn": {"isomer_shift_mm_per_s": 2.76, "quadrupole_splitting_mm_per_s": -1.43, "Vzz_1e21_V_per_m2": 17.2, "asymmetry": 0, "Vzz_axis": "along c (towards a neighbouring Ga)"}}}, "ground_state": {"method": "r²SCAN", "program": "dft", "energy_above_hull_meV_per_atom": 88, "magnetic_order": "none"}, "notes_on_the_results": {"notes": ["By Löwdin's projections, Sn's valence shell holds 1.68 s and 2.40 p electrons, of which the p orbital along the axis of Vzz holds 0.56 electrons, and the two across it 0.92 each on average. These counts move charge from anions to cations, so they compare only between sites with like neighbours, and to about 0.03 electron. In our tests such counts followed large changes of a gradient, but not always those of about 10%. In a few test crystals an s electron was worth about +3.6 mm/s of shift, and a p electron −0.4."]}, "run_times": {"this_property": ["r²SCAN single point with electric field gradients, 2 runs (15 atoms): 8 s (7×7×7 k-mesh) and 39 s (640 k-points) on 16 vCPUs.", "r²SCAN single point (15 atoms, 7×7×7 k-mesh): 28 s on 16 vCPUs (Intel Xeon).", "Together these used 20 vCPU-minutes."]}}